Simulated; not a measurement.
{"title": "On bare CaO(100), MoF₆ converts the oxide: one Ca atom leaves with F ligands, and the rest of the reagent stays", "sort": "conversion", "process": "A model of a step in thermal atomic layer etching. Materials and reagents are varied systematically, so this pair needn't be a known or workable etch.", "surface": "bare CaO(100). The reacting atom is one of the top Ca atoms, chosen for its low coordination. It starts with 5 O as neighbours.", "notation": "Each energy is that of its equation's right side less the left, so it's negative where energy is released. What isn't in square brackets is a gas.", "series": [{"series": "On oxides, MoF₆ converts the oxide: a metal atom leaves with F ligands, and the rest of the reagent stays", "what_changes": "the surface", "here": "bare CaO(100)"}, {"series": "On the (100) face of a rock-salt oxide, MoF₆ converts the oxide: a metal atom leaves with F ligands, and the rest of the reagent stays", "what_changes": "the compound", "here": "CaO"}, {"series": "On bare CaO(100), a reagent converts the oxide: one Ca atom leaves with F ligands, and the rest of the reagent stays", "what_changes": "the reagent", "here": "MoF₆"}], "method": {"slab": "The slab was cut from the crystal, at r²SCAN+rVV10's lattice, as a stoichiometric and nonpolar one whose ending the learned potential PET-MAD chose. Both its sides were relaxed in r²SCAN+rVV10 before its lowest atoms were held. For this record DFT relaxed all but the 24 held atoms of the slab's 96 (Ca₄₈O₄₈), in a periodic cell of 12.19 by 12.19 Å at 67° (1.37 nm²) that is 27.5 Å high.", "dft": "Plane-wave PAW DFT in our DFT code, with a cutoff of 570 eV (around which the plane waves fade out), the Γ point alone, Gaussian smearing of 0.02 eV and a dipole correction. Each gas is one molecule in a box, at the same cutoff. Structures were converged on r²SCAN+rVV10's own forces, to 0.03 eV/Å unless a doubt says otherwise, by our optimiser, in which a learned potential only chooses the next point. Each energy is then a single point with a search for lower electronic states, magnetic ones included. The values in HSE06-D3(BJ), rev-vdW-DF2, RPBE and ωB97M-V are such single points on r²SCAN+rVV10's structures, and not those methods' own minima or saddles. RPBE has no dispersion term, so can put a state that dispersion binds, as it does a large adsorbed molecule, far too high.", "search": "Each changed surface was searched with the potential PET-MAD-S 1.6, learned from r²SCAN without spin, with D3(BJ) added, in 528 relaxations from random starts, short hot dynamics, ligands placed anew and hops of anions. Only forms in which every ligand is whole and bonded to some metal atom or the new centre, and no other metal atom has moved by over 1.6 Å, were counted. Those counts include a deeper search, from new starts and with more moves of anions, for the surface with 1 Mo in place of its Ca atom, and 4 F adsorbed. Molecules' shapes and spins were searched with the learned potential OrbMol-v2. DFT relaxed the lowest one or few of each, and its own lowest is given. A lower form may exist."}, "known_errors": ["This sort of step hasn't been checked against measurements on surfaces.", "A search with twice the effort and another seed led DFT to a form of one of the changed surfaces over 0.1 eV lower in 11 of 46 repeated cases (by up to 1.33 eV). Those repeats were made without any deeper search. On halides, slabs with 1.5 to 2.1 times the atoms changed 12 cases' energies by 0.076 eV on average (2.1% of their mean size), and by at most 0.22. VASP, on the same structures and where it found the same total moments, changed 26 cases' energies by 0.035 eV on average (1.3% of their mean size), and by at most 0.18. A finer k-mesh changed 24 cases' energies by 0.007 eV on average (0.2% of their mean size), and by at most 0.08.", "With two or more ligands on the atom, one search alone can miss a far lower form. ", "Molecules and crystals passed our check of the changes between like cases, against measured or tabulated enthalpies, which include the vibrations that these energies lack. r²SCAN+rVV10's mean errors, with their shares of the enthalpies' mean size, were 0.17 eV (5%) for 19 sublimations of halides, 0.10 eV (9%) for 13 gaseous dimers and adducts, 0.31 eV (33%) for 9 gas reactions that each exchange two to four F for Cl (half of it from InF₃ alone) and 0.33 eV (35%) for 4 reactions that form gaseous acetylacetonates. In the first two groups its values mostly lie above the enthalpies. On r²SCAN+rVV10's structures the four shares were 4, 8, 50 and 52% in HSE06-D3(BJ); 11, 10, 39 and 46% in rev-vdW-DF2; 43, 42, 41 and 53% in RPBE; 4, 5, 35 and 24% in ωB97M-V.", "Energies are electronic ones, extrapolated to no smearing, with no zero-point, thermal or entropy terms and no spin–orbit coupling. They hold for this slab and coverage, and the slab's size wasn't varied for this case.", "These are differences between minima. No barrier was calculated, nor any decomposition of the ligands, and each gas is the one written molecule, though some would condense or form larger ones.", "A conversion counts from the free reagent and the bare surface, so it includes the binding of all that stays. The merely adsorbed reagent may lie far lower, so a negative value doesn't show that the oxide is etched."], "values": [{"quantity": "energy of the conversion", "definition": "[the starting surface] + MoF₆ → [the surface with 1 Mo in place of its Ca atom, and 4 F adsorbed] + CaF₂", "eV": {"r²SCAN+rVV10": -4.39, "HSE06-D3(BJ)": -4.81, "rev-vdW-DF2": -4.31, "RPBE": -4.94, "ωB97M-V": -4.67}, "agreement": "The 4 methods with dispersion agree on the sign, and span 0.50 eV, or 11% of r²SCAN+rVV10's value. RPBE, without dispersion, has the same sign as r²SCAN+rVV10."}], "notes": ["In the converted surface, 3 of the surface's own O have changed site. That state's energy includes this, on which the methods can differ much.", "HSE06-D3(BJ)'s values are less sure, since the program warned of the surface with 1 Mo in place of its Ca atom, and 4 F adsorbed (dispersion reference change).", "D3's coefficients for Mo switch near these structures, by a step of about 0.13 eV for each such atom, so HSE06-D3(BJ)'s values, and any that build on them, are less sure."], "states": {"about": "All of these are r²SCAN+rVV10's, unless a key names another method. An atom's number is its place in the cell, and a bonded neighbour is any atom within about 1.3 times the sum of the covalent radii. A slab's gap and edges are those of the whole thin slab at its k-points, surface states and underside included, so they aren't the material's own. Where a molecule has no bound empty level, its LUMO is a state of its box. The dipole is the whole cell's, and is positive where its positive end is on top. Numbers differ from state to state. Positions are those of the reacting atom, its ligands and their bonded neighbours, or of the atoms around a vacancy, with the vacuum along +z.", "each": [{"state": "the starting surface", "formula": "Ca₄₈O₄₈", "bonded_neighbours_Å": {"Ca41": "O55 2.35, O77 2.39, O81 2.39, O76 2.39, O79 2.39"}, "bonds_that_tie_it_to_the_surface_Å": {"Ca41": [2.35, 2.39, 2.39, 2.39, 2.39]}, "bader_charges_e": {"Ca41": 1.54}, "gap_eV": {"r²SCAN+rVV10": 3.33, "HSE06-D3(BJ)": 4.01}, "band_edges_from_the_vacuum_eV": {"r²SCAN+rVV10": {"highest_filled": -4.25, "lowest_empty": -0.92}, "HSE06-D3(BJ)": {"highest_filled": -4.85, "lowest_empty": -0.83}}, "dipole_e_Å": 0.01, "positions_Å": "Ca41 8.44 5.63 13.12; O55 8.44 5.63 10.77; O76 10.78 5.16 13.09; O77 8.91 7.97 13.09; O79 7.97 3.28 13.09; O81 6.09 6.09 13.09"}, {"state": "MoF₆", "formula": "MoF₆", "bonded_neighbours_Å": {"Mo1": "F5 1.83, F4 1.83, F7 1.83, F3 1.83, F6 1.83, F2 1.83"}, "bader_charges_e": {"Mo1": 3.25, "F7": -0.54}}, {"state": "the surface with 1 Mo in place of its Ca atom, and 4 F adsorbed", "formula": "Ca₄₇MoO₄₈F₄", "other_starts_relaxed_by_dft_lie_higher_by_eV": [0.02, 0.02, 0.08], "bonded_neighbours_Å": {"Mo96": "O75 1.73, O78 1.76, O76 1.77, O80 1.85"}, "bonds_that_tie_it_to_the_surface_Å": {"Mo96": [1.76, 1.77, 1.85]}, "ligands'_bonds_to_metal_atoms_Å": ["F: F97–Ca24 2.32, F97–Ca41 2.39, F97–Ca42 2.28, F97–Ca45 2.45", "F: F98–Ca21 2.31, F98–Ca38 2.24, F98–Ca40 2.39, F98–Ca41 2.39", "F: F99–Ca20 2.32, F99–Ca39 2.25, F99–Ca40 2.31", "F: F100–Ca43 2.16, F100–Ca47 2.19"], "bader_charges_e": {"Mo96": 2.66, "F97": -0.86, "F98": -0.86, "F99": -0.86, "F100": -0.84, "sum over the ligands": -3.42}, "gap_eV": {"r²SCAN+rVV10": 3.4, "HSE06-D3(BJ)": 4.08}, "band_edges_from_the_vacuum_eV": {"r²SCAN+rVV10": {"highest_filled": -5.65, "lowest_empty": -2.25}, "HSE06-D3(BJ)": {"highest_filled": -6.32, "lowest_empty": -2.24}}, "dipole_e_Å": -1.04, "positions_Å": "Ca20 8.83 7.92 10.79; Ca21 10.73 5.18 10.69; Ca24 7.95 3.34 10.71; Ca38 13.28 4.66 13.09; Ca39 9.36 10.40 13.10; Ca40 11.28 7.49 13.15; Ca41 10.28 2.88 13.15; Ca42 7.48 0.80 13.11; Ca43 6.17 9.04 14.14; Ca45 5.52 3.61 13.24; Ca47 4.58 11.39 13.28; O75 8.88 5.49 14.43; O76 6.94 7.35 15.52; O78 6.40 4.44 15.34; O80 6.18 6.03 13.11; Mo96 7.20 5.84 14.64; F97 7.90 3.04 13.02; F98 11.09 5.12 12.97; F99 9.07 8.17 13.09; F100 5.14 10.59 15.24"}, {"state": "CaF₂", "formula": "CaF₂", "bonded_neighbours_Å": {"Ca1": "F3 1.98, F2 1.98"}, "bader_charges_e": {"Ca1": 1.65, "F2": -0.82, "F3": -0.82}, "homo_lumo_gap_eV": {"r²SCAN+rVV10": 5.87, "HSE06-D3(BJ)": 6.58}, "positions_Å": "Ca1 7.65 8.35 7.59; F2 8.31 9.45 9.10; F3 7.84 6.47 6.99"}]}, "run_times": ["r²SCAN+rVV10 relaxation in our DFT code, with the learned potential PET-MAD choosing the steps, 5 runs (96 to 100 atoms): 33 to 509 s each on 16 vCPUs (AMD EPYC, Intel Xeon).", "r²SCAN+rVV10 single point in our DFT code, with a search for lower electronic states, 5 runs (96 to 100 atoms): 51 to 143 s each on 16 vCPUs (AMD EPYC, Intel Xeon 6975P-C).", "search for low forms with the learned potential PET-MAD and D3(BJ), 4 runs (97 to 100 atoms): 1,175 to 2,446 s each on 16 vCPUs (AMD EPYC, Intel Xeon).", "search for low forms with the learned potential PET-MAD and D3(BJ) (96 atoms): 1,881 s on 32 vCPUs (AMD EPYC).", "rev-vdW-DF2 single point in our DFT code, with a search for lower electronic states, 2 runs (96 to 100 atoms): 46 to 77 s each on 16 vCPUs (AMD EPYC).", "RPBE single point in our DFT code, with a search for lower electronic states, 2 runs (96 to 100 atoms): 28 to 71 s each on 16 vCPUs (AMD EPYC, Intel Xeon).", "HSE06-D3(BJ) single point in our DFT code, with a search for lower electronic states (96 atoms): 23 s on one H200.", "ωB97M-V single point in our DFT code, with a search for lower electronic states (96 atoms): 26 s on one H200.", "search for a molecule's low forms with the learned potential OrbMol-v2, 2 runs (3 to 7 atoms): 8 to 17 s each on 8 vCPUs (AMD EPYC, Intel Xeon).", "r²SCAN+rVV10 relaxation of a molecule in our DFT code, with the learned potential OrbMol-v2 choosing the steps, 2 runs (3 to 7 atoms): 17 to 21 s each on 16 vCPUs (AMD EPYC).", "r²SCAN+rVV10 single point of a molecule in our DFT code, with a search for lower electronic states, 2 runs (3 to 7 atoms): 32 to 43 s each on 8 vCPUs (AMD EPYC).", "rev-vdW-DF2 single point of a molecule in our DFT code, with a search for lower electronic states, 2 runs (3 to 7 atoms): 20 s each on 8 vCPUs (AMD EPYC).", "RPBE single point of a molecule in our DFT code, with a search for lower electronic states, 2 runs (3 to 7 atoms): 10 to 12 s each on 8 vCPUs (AMD EPYC).", "HSE06-D3(BJ) single point of a molecule in our DFT code, with a search for lower electronic states (7 atoms): 9 s on one H200.", "ωB97M-V single point of a molecule in our DFT code, with a search for lower electronic states (7 atoms): 19 s on one H200.", "HSE06-D3(BJ) single point in our DFT code, with a search for lower electronic states (100 atoms): 16 s on one H100.", "ωB97M-V single point in our DFT code, with a search for lower electronic states (100 atoms): 30 s on one H100.", "HSE06-D3(BJ) single point of a molecule in our DFT code, with a search for lower electronic states (3 atoms): 27 s on 8 vCPUs (AMD EPYC).", "ωB97M-V single point of a molecule in our DFT code, with a search for lower electronic states (3 atoms): 57 s on 8 vCPUs (AMD EPYC)."]}